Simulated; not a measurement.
{"formula": "Y5IrAu2", "space_group": "Pbam", "property": "plasma frequency and Fermi velocity", "method": {"name": "r²SCAN", "program": "The DFT code and BoltzTraP2 26.3.1", "known_error": "In our tests on 28 metals, its plasma frequencies missed the measured ones by 13% in the median and were mostly too high, most of all in the magnets Fe and FeSn, at 1.7 and 2.6 times the measured."}, "notes": ["BoltzTraP2 interpolated the bands from 625 irreducible k-points. The sums over the Fermi surface are at 300 K, without spin–orbit coupling. The plasma frequency is Drude's, unscreened. All electrons are taken to have one mean free path λ, which isn't calculated. Correlations that make electrons heavier are left out."], "caution": "The crystal's structure or ground state is in some doubt; see the notes after the results.", "structure": {"cell": {"a": 7.33, "b": 11.695, "c": 4.72}, "sites": [["Y", "2a", 0, 0, 0], ["Y", "4g", 0.1544, 0.2955, 0], ["Y", "4h", 0.1798, 0.5863, 0.5], ["Ir", "2c", 0, 0.5, 0], ["Au", "4h", 0.0645, 0.8374, 0.5]], "relaxed_in": "r²SCAN", "starting_structure": "a calculated one from the Alexandria database"}, "values": {"plasma_frequency_eV": 2.15, "rms_fermi_velocity_1e5_m_per_s": 2.32, "resistivity_times_mean_free_path_1e-16_ohm_m2": 28.9, "lowest_plasma_frequency_eV": 1.77, "highest_plasma_frequency_eV": 2.72, "resistivity_times_mean_free_path_along_best_axis_1e-16_ohm_m2": 23.2, "resistivity_times_mean_free_path_along_worst_axis_1e-16_ohm_m2": 33.3}, "ground_state": {"method": "r²SCAN", "program": "dft", "energy_above_hull_meV_per_atom": 13, "magnetic_order": "none"}, "notes_on_the_results": {"notes": ["The plasma frequency is 2.72 eV along c, 1.84 along a and 1.77 along b, with a root mean square of 2.15. On their own k-mesh, these sums have 0.83 states per eV and atom at the Fermi level.", "The resistivity times λ is 23.2 × 10⁻¹⁶ Ω m² along c, 32.7 along b and 33.3 along a, with a harmonic mean of 28.9.", "The remaining notes are on the crystal's structure and ground state.", "Another structure of this formula, one built by analogy with a form of Ce₅IrGe₂, in space group Pnma, lies 13 meV per atom below the crystal."]}, "run_times": {"this_property": ["r²SCAN single point with band energies, 7 runs (16 atoms, 126 k-points): from 34 s (bands at 42 k-points) to 67 s (bands at 320 k-points) on 16 vCPUs (Intel Xeon), summing to 5.9 min.", "BoltzTraP2, band interpolation and Boltzmann transport, 4 runs (16 atoms): from 2 s (10 bands, 42 irreducible k-points) to 4 s (11 bands, 625 irreducible k-points) on 4 vCPUs (Intel Xeon), summing to 12 s.", "Together these used 95 vCPU-minutes."]}}